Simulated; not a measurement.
{"formula": "LiTmSiO4", "space_group": "Pnma", "property": "Bader charges", "method": {"name": "r²SCAN, with Bader's analysis of the density", "program": "our DFT code", "known_error": "In our tests on ten compounds of lanthanides with 4f in the core, our DFT code's charge on the lanthanide was 0.03 to 0.08 e higher than VASP's, and no other element's differed by more."}, "notes": ["A Bader charge is not an oxidation state: in a salt it's usually smaller, and in an alloy it also counts how the atoms share the space.", "Our own script averages the atoms' charges, and gives any maximum of the density on a bond between two like atoms of a non-metal or metalloid to those atoms.", "The remaining notes are on the crystal's structure and ground state.", "A real form can lie above another if it is made at high pressure or temperature. DFT can also misrank two forms, as r²SCAN puts rutile above anatase, and hcp Co above bcc.", "Tm is calculated as trivalent, with its 4f electrons held in the core, so their moment and levels are left out. Its PAW file is pslibrary's, regenerated with an added f projector that was set by agreement with VASP.", "Tm's empty 4f level may really lie below the conduction band, and narrow the gap.", "The gap in r²SCAN is usually too narrow, unless a real 4f level lies inside it."], "structure": {"cell": {"a": 10.71, "b": 6.21, "c": 4.88}, "sites": [["Li", "4a", 0, 0, 0], ["Tm", "4c", 0.2232, 0.25, 0.4761], ["Si", "4c", 0.413, 0.25, 0.9138], ["O", "4c", 0.052, 0.25, 0.7166], ["O", "4c", 0.4037, 0.25, 0.2423], ["O", "8d", 0.1621, 0.5455, 0.2706]], "relaxed_in": "r²SCAN", "starting_structure": "a calculated one from the Materials Project"}, "values": {"mean_charges_e": {"Li": 0.91, "Tm": 2.27, "Si": 3.3, "O": -1.62}, "mean_basin_volumes_Å3": {"Li": 3.2, "Tm": 12.5, "Si": 2.8, "O": 15.7}}, "ground_state": {"method": "r²SCAN", "program": "our DFT code", "energy_above_hull_meV_per_atom": 9, "magnetic_order_without_4f_moments": "none"}, "notes_on_the_results": {"notes": ["The remaining notes are on the crystal's structure and ground state.", "The crystal lies 9 meV per atom above another structure of this formula, one built by analogy with a form of LiYSiO₄, in space group P2_1/c."]}, "run_times": {"this_property": ["Our DFT code, r²SCAN single point with Bader charges (28 atoms, 120 k-points): 15 s on 16 vCPUs (AMD EPYC)."]}}